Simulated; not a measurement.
{"formula": "SrCrCuAs2", "space_group": "I-4m2", "property": "magnetic moments under pressure", "method": {"name": "r²SCAN, from cells of slightly less and more volume with the shape and atoms relaxed, at 0 K", "program": "dft", "known_error": "In our tests of r²SCAN on three strongly magnetic metals, the net moment's fall with pressure was within 12% of the measured one in two of them, but three times too small in YFe₂, and in 29 crystals whose d ln m/d ln V was 1 or more, another meta-GGA found no magnetic order in half, and typically differed by a factor of two in the rest."}, "notes": ["The remaining notes are on the crystal's structure and ground state.", "r²SCAN puts the magnetic metals Cr, Fe and Co too low in energy beside many of their compounds, so one that has been made can seem unstable, most of all where that element is among its competing phases.", "r²SCAN can give a metal moments that are too large, or that the real one lacks, and can choose the wrong order."], "values": {"log_moment_slope_with_log_volume": 0.43, "hydrostatic_bulk_modulus_GPa": 60.6}, "structure": {"cell": {"a": 4.066, "c": 12.41}, "sites": [["Sr", "2a", 0, 0, 0], ["Cr", "2c", 0, 0.5, 0.25], ["Cu", "2d", 0, 0.5, 0.75], ["As", "4e", 0, 0, 0.3624]], "relaxed_in": "r²SCAN", "starting_structure": "a guess, made by putting other elements into a known structure and scaling its cell"}, "ground_state": {"method": "r²SCAN", "program": "dft", "energy_above_hull_meV_per_atom": 55, "magnetic_order": "ferromagnetic"}, "notes_on_the_results": {"notes": ["With 2% less and more volume (steps of 0.02 in ln V), and the shape and atoms relaxed, in the same magnetic order, the pressure changes by +1.27 and −1.16 GPa, which is a bulk modulus of 60.6 GPa. Each 1% of volume changes a by 0.26% and c by 0.48%.", "The integral of the spin density's size, which is 0.82 μB per atom, changes by −0.87% when squeezed and by +0.86% when stretched, so d ln m/d ln V is 0.43. The net moment doesn't change."]}, "run_times": {"this_property": ["r²SCAN relaxation in a fixed cell, 7 runs (5 atoms, 864 k-points, spin-polarised): from 8 s (2 steps) to 13 s (3 steps) on 16 vCPUs (AMD EPYC), summing to 67 s."]}}